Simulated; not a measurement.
{"series": "surface segregation, as the face changes (dopant: Sn; its sublattice: cation sites; crystal: GaN; cover: none)", "what_changes": "the face", "about": "These values are gathered from the members' own records, and the series may have further members that aren't given here. A pair of members is compared in the methods that have both. The methods disagree on it if two put it in opposite orders, each by more than any stated margin, and it's otherwise too close to tell if one is within that margin. Signs are counted likewise. A percentage is null where the mean size is within the margin. Agreement between methods doesn't show that they're right.", "quantities": [{"quantity": "the segregation energy from a deep layer to the lowest site in the outermost layer of the atoms that it replaces, with any cover left in place, in eV", "methods_and_checks": ["Plane-wave PAW DFT on slabs in the DFT code, with no zero-point terms. The structures were relaxed with r²SCAN+rVV10, and any other method is a single point on those. This sort of step missed our check against measurements. Against 6 measured segregation enthalpies on Si(001) and Ge(001), r²SCAN+rVV10 was off by 0.29 eV on average (53% of their mean size), and too low in 4. On the same structures the error was 0.30 eV (53%) in HSE06-D3(BJ), 0.26 eV (47%) in rev-vdW-DF2, 0.28 eV (51%) in RPBE. Of 9 differences over 0.3 eV between those cases, r²SCAN+rVV10 had the right sign in 8, and was off by 0.39 eV (72%) on average. The references are all one laboratory's, from growth that may not have reached equilibrium, and no compound was checked. RPBE has no dispersion term, so can put a state that dispersion binds, as it does a large adsorbed molecule, far too high. The methods' agreement is therefore also counted without it. "], "members": [{"member": "(000-1)-2×2 with metal adatoms", "note": "Its own record lists a doubt. Its deep reference's carrier is trapped far from the dopant, so the value depends on that depth.", "r²SCAN+rVV10": -1.33, "HSE06-D3(BJ)": -0.95, "rev-vdW-DF2": -1.53, "RPBE": -1.53}, {"member": "(0001)-2×2 with metal adatoms", "note": "Its own record lists a doubt.", "r²SCAN+rVV10": -3.11, "HSE06-D3(BJ)": -3.35, "rev-vdW-DF2": -2.7, "RPBE": -2.77}, {"member": "(10-10)", "note": "Its own record lists a doubt. Its deep reference's carrier is trapped far from the dopant, so the value depends on that depth.", "r²SCAN+rVV10": -1.83, "HSE06-D3(BJ)": -1.78, "rev-vdW-DF2": -1.75, "RPBE": -1.71}, {"member": "(11-20)", "note": "Its own record lists a doubt. On a finer k-mesh, r²SCAN+rVV10 gives -1.88 eV. The program warned of one of its states in HSE06-D3(BJ).", "r²SCAN+rVV10": -2.03, "HSE06-D3(BJ)": -2.09, "rev-vdW-DF2": -1.76, "RPBE": -1.75}], "agreement": {"margin": 0.03, "all methods but RPBE": {"on_each_member's_sign": {"agree": 4, "disagree": 0}, "on_each_pair's_order": {"agree": 5, "disagree": 0, "too_close_to_tell": 1}}, "all methods": {"on_each_member's_sign": {"agree": 4, "disagree": 0}, "on_each_pair's_order": {"agree": 5, "disagree": 0, "too_close_to_tell": 1}}, "HSE06-D3(BJ) against r²SCAN+rVV10": {"on_each_member's_sign": {"agree": 4, "disagree": 0}, "on_each_pair's_order": {"agree": 6, "disagree": 0}, "mean_difference": 0.0325, "mean_absolute_difference_as_percent_of_the_mean_size": 8.8, "mean_absolute_difference_in_changes_between_members_as_percent_of_their_mean_size": 35.6}, "rev-vdW-DF2 against r²SCAN+rVV10": {"on_each_member's_sign": {"agree": 4, "disagree": 0}, "on_each_pair's_order": {"agree": 5, "disagree": 0, "too_close_to_tell": 1}, "mean_difference": 0.14, "mean_absolute_difference_as_percent_of_the_mean_size": 11.6, "mean_absolute_difference_in_changes_between_members_as_percent_of_their_mean_size": 36.5}, "RPBE against r²SCAN+rVV10": {"on_each_member's_sign": {"agree": 4, "disagree": 0}, "on_each_pair's_order": {"agree": 6, "disagree": 0}, "mean_difference": 0.135, "mean_absolute_difference_as_percent_of_the_mean_size": 11.3, "mean_absolute_difference_in_changes_between_members_as_percent_of_their_mean_size": 32.1}}}, {"quantity": "the segregation energy from a deep layer to the lowest site in the second outermost layer of the atoms that it replaces, with any cover left in place, in eV", "methods_and_checks": ["Plane-wave PAW DFT on slabs in the DFT code, with no zero-point terms. The structures were relaxed with r²SCAN+rVV10, and any other method is a single point on those. This sort of step missed our check against measurements. Against 6 measured segregation enthalpies on Si(001) and Ge(001), r²SCAN+rVV10 was off by 0.29 eV on average (53% of their mean size), and too low in 4. On the same structures the error was 0.30 eV (53%) in HSE06-D3(BJ), 0.26 eV (47%) in rev-vdW-DF2, 0.28 eV (51%) in RPBE. Of 9 differences over 0.3 eV between those cases, r²SCAN+rVV10 had the right sign in 8, and was off by 0.39 eV (72%) on average. The references are all one laboratory's, from growth that may not have reached equilibrium, and no compound was checked. RPBE has no dispersion term, so can put a state that dispersion binds, as it does a large adsorbed molecule, far too high. The methods' agreement is therefore also counted without it. "], "members": [{"member": "(000-1)-2×2 with metal adatoms", "note": "Its own record lists a doubt. Its deep reference's carrier is trapped far from the dopant, so the value depends on that depth.", "r²SCAN+rVV10": -0.7, "HSE06-D3(BJ)": -0.58, "rev-vdW-DF2": -0.7, "RPBE": -0.69}, {"member": "(0001)-2×2 with metal adatoms", "note": "Its own record lists a doubt. The program warned of one of its states in rev-vdW-DF2.", "r²SCAN+rVV10": -2.14, "HSE06-D3(BJ)": -2.3, "rev-vdW-DF2": -1.91, "RPBE": -1.94}, {"member": "(10-10)", "note": "Its own record lists a doubt. Its deep reference's carrier is trapped far from the dopant, so the value depends on that depth.", "r²SCAN+rVV10": -0.82, "HSE06-D3(BJ)": -0.85, "rev-vdW-DF2": -0.74, "RPBE": -0.77}, {"member": "(11-20)", "note": "Its own record lists a doubt. On a finer k-mesh, r²SCAN+rVV10 gives -0.44 eV. The program warned of one of its states in HSE06-D3(BJ).", "r²SCAN+rVV10": -0.58, "HSE06-D3(BJ)": -0.66, "rev-vdW-DF2": -0.38, "RPBE": -0.39}], "agreement": {"margin": 0.03, "all methods but RPBE": {"on_each_member's_sign": {"agree": 4, "disagree": 0}, "on_each_pair's_order": {"agree": 5, "disagree": 1}}, "all methods": {"on_each_member's_sign": {"agree": 4, "disagree": 0}, "on_each_pair's_order": {"agree": 5, "disagree": 1}}, "HSE06-D3(BJ) against r²SCAN+rVV10": {"on_each_member's_sign": {"agree": 4, "disagree": 0}, "on_each_pair's_order": {"agree": 5, "disagree": 1}, "mean_difference": -0.0375, "mean_absolute_difference_as_percent_of_the_mean_size": 9.2, "mean_absolute_difference_in_changes_between_members_as_percent_of_their_mean_size": 18.5}, "rev-vdW-DF2 against r²SCAN+rVV10": {"on_each_member's_sign": {"agree": 4, "disagree": 0}, "on_each_pair's_order": {"agree": 6, "disagree": 0}, "mean_difference": 0.128, "mean_absolute_difference_as_percent_of_the_mean_size": 12.0, "mean_absolute_difference_in_changes_between_members_as_percent_of_their_mean_size": 16.9}, "RPBE against r²SCAN+rVV10": {"on_each_member's_sign": {"agree": 4, "disagree": 0}, "on_each_pair's_order": {"agree": 6, "disagree": 0}, "mean_difference": 0.113, "mean_absolute_difference_as_percent_of_the_mean_size": 10.6, "mean_absolute_difference_in_changes_between_members_as_percent_of_their_mean_size": 14.8}}}]}